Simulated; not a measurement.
{"material": "amorphous La₃₆Ge₉Te₅₅ oxide", "family": "optical oxide films and glasses", "design": {"base": "Te", "second": "La", "second_percent": 36, "third": "Ge", "third_percent": 9, "fourth": null, "fourth_percent": 0}, "nominal_atomic_percent": {"Ge": 3.19, "La": 12.77, "O": 64.54, "Te": 19.5}, "method": "One cell of this glass, which learned potentials quenched from the melt and DFT then relaxed. One cell's values scatter about the glass's. Springs kept the hot anions from pairing. So fast a quench leaves more disorder than a real glass has, and the composition may really crystallise or unmix. VASP then calculated the cells in r²SCAN+rVV10 at one k-point, without spin. A cell counts as relaxed if no force is over 0.15 eV/Å. A learned potential proposes how the ions follow a strain or a field, and directions in which it slides are pinned. That can leave one cell's modulus a fifth too high. The moduli are Voigt's averages, an upper bound. Neighbours are counted within 1.32 times the cation's usual distance to its three nearest anions, and their means are over the cations. The mean bond length averages each kind of bond's median. The formation energy is from the elements' crystals and molecules, whose runs had their own cutoff and k-meshes, with no correction. The electrons' responses are plain r²SCAN's. The spectrum is of independent electrons on a finer mesh, with the empty bands raised by HSE06's shift. Tauc's line is fitted where α is 30,000 to 200,000 per cm, and no gap is given where it ends well below the cells' lowest transitions. The index is at 633 nm, from ε∞ in a finite field, with that spectrum's dispersion.", "check_against_measurements": {"summary": "Against measurements on dense films and bulk glasses of oxides and oxynitrides, this method's mean error, and its root-mean-square error in a change, were: density 1% low and 5% (45 cases); Young's modulus 18% low and 21% (29 cases); index 1% high and 3% (34 cases); dielectric constant κ 3% low and 37% (76 cases); Tauc gap 13% low and 23% (31 cases, and 1 with no value). Over amorphous materials of all sorts, they were 1% high and 2% for 50 bond lengths, and 1% high and 13% for 53 coordination numbers. No formation energy or thermal conductivity was compared.", "properties": {"density": {"bar": "met", "least_change_taken_as_resolved": "12%"}, "Young's modulus": {"bar": "missed, with an error in a change of 21% (23% among films), against a bar of 11% and 64% for predicting no change", "least_change_taken_as_resolved": "26%"}, "refractive index": {"bar": "missed, with an error in a change of 4.1% among films, against a bar of 3.5% and 19% for predicting no change", "least_change_taken_as_resolved": "7%"}, "dielectric constant κ": {"bar": "missed, with an error in a change of 37% (45% among films), against a bar of 15% and 90% for predicting no change", "least_change_taken_as_resolved": "57%"}, "Tauc gap": {"bar": "missed, with an error in a change of 23%, against a bar of 9% and 39% for predicting no change", "least_change_taken_as_resolved": "26%"}, "mean bond length": {"bar": "missed, with an error in a change of 2.7% among films, against a bar of 2% and 22% for predicting no change", "least_change_taken_as_resolved": "4%"}, "mean coordination number": {"bar": "missed, with an error in a change of 13% (15% among films), against a bar of 10% and 69% for predicting no change", "least_change_taken_as_resolved": "17%"}}}, "known_limit": "In the comparison with measurements, five of nine films with much La or Zr had a calculated κ of 1.6 to 1.8 times the measured one, though two of LaLuO₃ had a third too little. So a rise in κ that comes from adding either may not be real.", "atoms_in_the_cell": {"Ge": 3, "La": 12, "O": 64, "Te": 20}, "density_g_per_cm3": 5.463, "youngs_modulus_gpa": 42.392, "mean_coordination": 4.771, "mean_bond_length_angstrom": 2.216, "formation_energy_ev_per_atom": -2.044, "bulk_modulus_gpa": 32.539, "shear_modulus_gpa": 16.522, "failures": [], "structure_from_the_learned_potential": {"cubic_cell_side_angstrom": 11.856, "positions_angstrom": {"Ge": [[5.042, 4.219, 5.555], [11.173, 9.793, 0.875], [4.861, 8.442, 3.535]], "La": [[7.506, 5.77, 4.355], [0.522, 1.91, 3.419], [2.654, 11.566, 8.585], [4.469, 0.827, 4.882], [4.137, 7.592, 0.23], [7.969, 8.275, 1.624], [8.155, 11.83, 4.298], [0.203, 2.132, 10.964], [2.858, 5.337, 3.127], [2.548, 6.76, 7.048], [10.87, 5.324, 8.472], [8.989, 10.911, 9.878]], "O": [[6.067, 0.674, 3.218], [7.209, 6.711, 9.061], [2.339, 0.088, 4.015], [9.195, 7.419, 3.811], [3.254, 4.233, 5.946], [9.562, 6.386, 1.177], [1.617, 1.349, 1.203], [7.301, 9.551, 8.634], [6.994, 11.529, 11.5], [6.466, 7.792, 3.52], [5.722, 2.645, 5.47], [1.942, 3.98, 1.142], [7.136, 4.727, 2.267], [8.566, 1.239, 6.398], [2.496, 9.031, 8.496], [7.495, 10.551, 2.312], [9.128, 5.916, 6.581], [0.546, 5.151, 6.605], [4.692, 10.209, 3.277], [0.595, 1.211, 8.54], [9.848, 1.412, 9.969], [1.048, 11.197, 6.678], [4.376, 8.413, 5.299], [4.748, 11.426, 9.67], [10.771, 8.067, 6.102], [0.772, 6.99, 8.524], [10.07, 9.516, 2.196], [10.572, 10.868, 11.559], [4.985, 5.831, 10.514], [7.993, 3.489, 8.4], [3.164, 2.62, 3.153], [0.361, 6.531, 2.446], [0.845, 10.467, 1.554], [6.274, 10.801, 5.58], [10.4, 3.199, 7.165], [7.275, 0.974, 9.206], [11.59, 11.447, 4.307], [0.722, 4.284, 9.916], [2.683, 9.46, 11.432], [4.98, 5.183, 4.109], [1.167, 2.073, 5.688], [6.182, 5.223, 6.456], [1.5, 11.776, 10.804], [11.555, 8.19, 0.191], [3.796, 10.809, 6.549], [3.686, 7.577, 2.59], [10.537, 11.024, 8.103], [0.81, 4.206, 3.965], [11.008, 3.022, 1.446], [2.205, 7.035, 10.705], [4.698, 7.048, 8.028], [9.957, 4.024, 10.339], [4.45, 4.957, 1.187], [9.772, 1.537, 3.341], [5.621, 9.231, 0.99], [9.887, 7.58, 8.697], [1.633, 6.703, 4.812], [8.214, 8.738, 11.03], [9.438, 4.217, 3.724], [3.177, 4.805, 8.586], [9.206, 9.906, 4.871], [6.494, 6.747, 0.533], [3.387, 1.644, 7.222], [2.663, 2.623, 10.556]], "Te": [[9.29, 3.04, 2.27], [5.894, 0.797, 10.472], [6.719, 8.381, 9.965], [8.637, 3.085, 6.559], [11.359, 6.317, 0.805], [9.096, 7.768, 7.038], [5.255, 9.619, 6.594], [0.009, 5.669, 4.823], [10.471, 8.752, 4.16], [5.58, 5.545, 8.699], [11.313, 0.559, 7.147], [1.238, 8.375, 9.779], [2.329, 11.08, 0.481], [2.554, 4.569, 10.39], [2.077, 2.999, 7.05], [1.319, 10.62, 4.831], [6.252, 4.894, 0.623], [3.154, 2.554, 1.248], [5.755, 11.058, 1.801], [8.564, 2.781, 10.116]]}}, "structure_relaxed_by_dft": {"cubic_cell_side_angstrom": 11.84, "positions_angstrom": {"Ge": [[5.038, 4.246, 5.6], [11.222, 9.656, 0.829], [4.865, 8.439, 3.56]], "La": [[7.506, 5.794, 4.393], [0.52, 1.94, 3.422], [2.57, 11.534, 8.515], [4.418, 0.882, 4.878], [4.142, 7.596, 0.257], [7.973, 8.256, 1.641], [8.1, 0.006, 4.34], [0.163, 2.174, 10.962], [2.855, 5.334, 3.165], [2.555, 6.762, 7.085], [10.81, 5.339, 8.508], [9.056, 10.804, 9.829]], "O": [[6.046, 0.666, 3.222], [7.212, 6.624, 9.122], [2.345, 0.108, 3.948], [9.183, 7.457, 3.834], [3.245, 4.234, 5.986], [9.539, 6.314, 1.214], [1.579, 1.385, 1.208], [7.388, 9.417, 8.591], [6.837, 11.141, 11.168], [6.479, 7.793, 3.546], [5.723, 2.673, 5.452], [1.913, 4.012, 1.171], [7.079, 4.72, 2.335], [8.546, 1.298, 6.369], [2.461, 9.019, 8.436], [7.524, 10.581, 2.275], [9.136, 5.945, 6.593], [0.523, 5.168, 6.641], [4.721, 10.22, 3.309], [0.539, 1.227, 8.463], [9.799, 1.342, 10.134], [0.995, 11.186, 6.608], [4.42, 8.414, 5.335], [4.861, 11.348, 9.102], [10.759, 8.116, 6.086], [0.739, 6.993, 8.576], [10.11, 9.432, 2.156], [10.632, 10.715, 11.472], [4.965, 5.819, 10.533], [7.993, 3.464, 8.408], [3.136, 2.65, 3.147], [0.343, 6.519, 2.471], [0.921, 10.332, 1.48], [6.21, 10.864, 5.672], [10.368, 3.218, 7.176], [7.358, 0.99, 9.176], [11.622, 11.433, 4.23], [0.704, 4.322, 9.947], [2.824, 9.561, 11.327], [4.962, 5.258, 4.182], [1.228, 2.067, 5.678], [6.201, 5.217, 6.515], [1.54, 11.823, 10.779], [11.564, 8.033, 0.155], [3.637, 10.795, 6.406], [3.673, 7.578, 2.62], [10.466, 11.079, 7.998], [0.798, 4.215, 4.016], [10.975, 3.065, 1.468], [2.229, 7.11, 10.695], [4.729, 7.024, 8.049], [9.954, 3.932, 10.305], [4.433, 4.953, 1.237], [9.709, 1.547, 3.326], [5.619, 9.185, 1.098], [9.868, 7.649, 8.669], [1.629, 6.708, 4.852], [8.255, 8.63, 11.035], [9.425, 4.215, 3.751], [3.137, 4.819, 8.613], [9.228, 9.954, 4.821], [6.48, 6.721, 0.577], [3.365, 1.667, 7.266], [2.667, 2.696, 10.599]], "Te": [[9.261, 3.068, 2.286], [5.862, 0.578, 10.237], [6.762, 8.334, 9.965], [8.61, 3.133, 6.573], [11.334, 6.199, 0.851], [9.09, 7.803, 7.006], [5.145, 9.694, 6.638], [0.009, 5.681, 4.864], [10.477, 8.774, 4.147], [5.583, 5.519, 8.736], [11.281, 0.593, 7.04], [1.232, 8.396, 9.76], [2.358, 11.103, 0.462], [2.528, 4.622, 10.411], [2.059, 3.01, 7.07], [1.357, 10.611, 4.772], [6.231, 4.877, 0.681], [3.119, 2.588, 1.239], [5.759, 11.034, 1.831], [8.521, 2.722, 10.128]]}}, "run_times": ["melt and quench on the learned potential PET-MAD-S 1.6 (with VASP's single points, to correct its pressure), 6 runs (96 to 104 atoms): 5,228 to 7,738 s each on 4 vCPUs (AMD EPYC, Intel Xeon).", "r²SCAN+rVV10 relaxation in VASP, 6 runs (96 to 104 atoms): 769 to 8,176 s each on 16 vCPUs (AMD EPYC, Intel Xeon).", "r²SCAN response to a field in VASP, 4 runs (96 to 104 atoms): 1,338 to 3,126 s each on 16 vCPUs (AMD EPYC, Intel Xeon).", "r²SCAN+rVV10 force constants in VASP, 4 runs (96 to 104 atoms): 1,752 to 3,993 s each on 16 vCPUs (AMD EPYC, Intel Xeon).", "r²SCAN+rVV10 elastic constants in VASP, 6 runs (96 to 104 atoms): 3,212 to 6,155 s each on 16 vCPUs (AMD EPYC, Intel Xeon).", "HSE06 levels in VASP, 4 runs (96 to 104 atoms): 310 to 587 s each on 16 vCPUs (AMD EPYC, Intel Xeon).", "r²SCAN optical spectrum in VASP, 4 runs (96 to 104 atoms): 935 to 1,657 s each on 16 vCPUs (AMD EPYC, Intel Xeon)."]}